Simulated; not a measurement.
{"material": "amorphous Si₅₆La₂₉Al₁₅ oxide", "family": "silicate glasses and oxynitrides", "design": {"base": "Si", "second": "La", "second_percent": 29, "third": "Al", "third_percent": 15, "fourth": null, "fourth_percent": 0, "nitrogen": 0}, "nominal_atomic_percent": {"Al": 5.4, "La": 10.43, "O": 64.03, "Si": 20.14}, "method": "One cell of this glass, which learned potentials quenched from the melt and DFT then relaxed. One cell's values scatter about the glass's. Springs kept the hot anions from pairing. So fast a quench leaves more disorder than a real glass has, and the composition may really crystallise or unmix. VASP then calculated the cells in r²SCAN+rVV10 at one k-point, without spin. A cell counts as relaxed if no force is over 0.15 eV/Å. A learned potential proposes how the ions follow a strain or a field, and directions in which it slides are pinned. That can leave one cell's modulus a fifth too high. The moduli are Voigt's averages, an upper bound. Neighbours are counted within 1.32 times the cation's usual distance to its three nearest anions, and their means are over the cations. The mean bond length averages each kind of bond's median. The formation energy is from the elements' crystals and molecules, whose runs had their own cutoff and k-meshes, with no correction. The electrons' responses are plain r²SCAN's. The spectrum is of independent electrons on a finer mesh, with the empty bands raised by HSE06's shift. Tauc's line is fitted where α is 30,000 to 200,000 per cm, and no gap is given where it ends well below the cells' lowest transitions. The index is at 633 nm, from ε∞ in a finite field, with that spectrum's dispersion.", "check_against_measurements": {"summary": "Against measurements on dense films and bulk glasses of oxides and oxynitrides, this method's mean error, and its root-mean-square error in a change, were: density 1% low and 5% (45 cases); Young's modulus 18% low and 21% (29 cases); index 1% high and 3% (34 cases); dielectric constant κ 3% low and 37% (76 cases); Tauc gap 13% low and 23% (31 cases, and 1 with no value). Over amorphous materials of all sorts, they were 1% high and 2% for 50 bond lengths, and 1% high and 13% for 53 coordination numbers. No formation energy or thermal conductivity was compared.", "properties": {"density": {"bar": "met", "least_change_taken_as_resolved": "12%"}, "Young's modulus": {"bar": "missed, with an error in a change of 21% (23% among films), against a bar of 11% and 64% for predicting no change", "least_change_taken_as_resolved": "26%"}, "refractive index": {"bar": "missed, with an error in a change of 4.1% among films, against a bar of 3.5% and 19% for predicting no change", "least_change_taken_as_resolved": "7%"}, "dielectric constant κ": {"bar": "missed, with an error in a change of 37% (45% among films), against a bar of 15% and 90% for predicting no change", "least_change_taken_as_resolved": "57%"}, "Tauc gap": {"bar": "missed, with an error in a change of 23%, against a bar of 9% and 39% for predicting no change", "least_change_taken_as_resolved": "26%"}, "mean bond length": {"bar": "missed, with an error in a change of 2.7% among films, against a bar of 2% and 22% for predicting no change", "least_change_taken_as_resolved": "4%"}, "mean coordination number": {"bar": "missed, with an error in a change of 13% (15% among films), against a bar of 10% and 69% for predicting no change", "least_change_taken_as_resolved": "17%"}}}, "atoms_in_the_cell": {"Al": 5, "La": 11, "O": 64, "Si": 20}, "density_g_per_cm3": 3.925, "youngs_modulus_gpa": 78.887, "mean_coordination": 4.944, "mean_bond_length_angstrom": 2.013, "formation_energy_ev_per_atom": -3.288, "bulk_modulus_gpa": 55.951, "shear_modulus_gpa": 31.18, "failures": [], "structure_from_the_learned_potential": {"cubic_cell_side_angstrom": 11.125, "positions_angstrom": {"Al": [[9.74, 2.681, 10.631], [2.093, 5.318, 5.116], [5.906, 4.352, 8.323], [9.317, 10.101, 3.848], [2.778, 9.435, 8.185]], "La": [[3.775, 1.102, 5.999], [10.66, 8.835, 7.315], [10.587, 4.958, 7.505], [7.961, 9.064, 10.452], [9.639, 2.588, 3.865], [7.313, 5.76, 2.832], [2.636, 8.579, 3.592], [2.0, 1.546, 1.325], [4.745, 1.078, 9.482], [5.317, 7.024, 6.055], [4.62, 4.777, 0.25]], "O": [[10.545, 0.051, 4.771], [7.58, 9.472, 3.604], [2.611, 1.849, 10.172], [5.45, 11.016, 3.099], [9.187, 10.475, 0.745], [7.163, 4.773, 0.622], [2.322, 4.332, 9.314], [1.318, 1.378, 5.899], [6.7, 4.101, 6.781], [5.495, 6.837, 1.586], [9.103, 1.525, 9.474], [9.714, 6.691, 6.4], [5.344, 7.756, 10.308], [7.735, 3.999, 4.284], [7.437, 6.999, 4.979], [4.209, 8.429, 7.928], [0.361, 2.859, 10.728], [0.526, 11.096, 0.807], [6.967, 0.706, 0.965], [10.454, 9.413, 2.699], [4.337, 0.507, 0.785], [3.707, 8.756, 1.115], [1.293, 8.808, 1.322], [9.192, 4.209, 9.937], [10.683, 6.941, 8.971], [5.35, 5.44, 4.265], [4.977, 8.784, 4.342], [5.955, 10.055, 9.403], [2.191, 10.833, 4.149], [8.151, 0.107, 7.355], [2.869, 6.869, 4.94], [10.699, 0.462, 7.605], [2.487, 6.72, 0.286], [6.739, 7.964, 7.996], [0.078, 5.805, 0.163], [6.208, 10.714, 5.562], [4.833, 3.802, 2.293], [4.42, 5.285, 7.836], [0.357, 5.155, 4.772], [9.207, 2.11, 1.069], [0.999, 6.215, 2.521], [9.469, 9.984, 9.075], [9.975, 4.542, 2.61], [0.763, 2.682, 8.209], [10.377, 8.451, 0.057], [10.258, 2.851, 6.298], [6.984, 5.414, 9.179], [7.594, 1.863, 5.535], [1.902, 5.03, 6.873], [5.313, 2.902, 4.785], [8.729, 6.641, 10.758], [5.316, 3.36, 9.647], [3.456, 2.873, 7.395], [6.106, 9.463, 1.072], [9.416, 8.92, 5.26], [2.316, 9.002, 9.875], [3.027, 4.051, 4.353], [5.786, 1.361, 7.334], [9.667, 6.789, 3.715], [2.249, 4.275, 1.066], [8.723, 0.562, 3.027], [0.757, 1.798, 3.349], [1.615, 9.038, 6.981], [3.348, 11.071, 7.93]], "Si": [[6.957, 0.702, 6.491], [4.556, 4.092, 3.849], [8.548, 0.683, 1.426], [6.142, 9.903, 4.12], [0.17, 1.825, 6.963], [9.307, 0.336, 8.465], [10.893, 9.695, 1.167], [10.814, 5.656, 3.377], [1.549, 2.902, 9.637], [5.175, 8.15, 0.765], [0.887, 0.615, 4.446], [7.96, 5.168, 10.413], [2.37, 8.381, 0.207], [1.448, 5.644, 1.021], [5.635, 11.043, 1.488], [5.538, 8.593, 8.826], [6.797, 3.309, 5.397], [3.068, 4.365, 7.813], [10.358, 6.948, 10.541], [8.982, 7.369, 5.117]]}}, "structure_relaxed_by_dft": {"cubic_cell_side_angstrom": 11.118, "positions_angstrom": {"Al": [[9.721, 2.701, 10.626], [2.088, 5.291, 5.1], [5.898, 4.347, 8.313], [9.312, 10.101, 3.849], [2.777, 9.416, 8.169]], "La": [[3.778, 1.103, 5.997], [10.637, 8.838, 7.317], [10.59, 4.965, 7.484], [7.948, 9.064, 10.46], [9.641, 2.58, 3.854], [7.31, 5.728, 2.826], [2.61, 8.56, 3.591], [1.984, 1.562, 1.324], [4.726, 1.075, 9.474], [5.323, 7.019, 6.047], [4.628, 4.762, 0.249]], "O": [[10.538, 0.059, 4.777], [7.581, 9.473, 3.6], [2.609, 1.875, 10.167], [5.459, 11.034, 3.115], [9.183, 10.479, 0.75], [7.168, 4.753, 0.626], [2.319, 4.356, 9.307], [1.326, 1.379, 5.907], [6.7, 4.088, 6.78], [5.512, 6.834, 1.582], [9.086, 1.539, 9.472], [9.698, 6.684, 6.384], [5.345, 7.767, 10.302], [7.738, 3.987, 4.291], [7.429, 6.996, 4.961], [4.216, 8.422, 7.915], [0.345, 2.88, 10.719], [0.534, 11.085, 0.798], [6.958, 0.721, 0.967], [10.456, 9.415, 2.703], [4.322, 0.518, 0.796], [3.704, 8.752, 1.116], [1.284, 8.787, 1.316], [9.177, 4.222, 9.913], [10.656, 6.945, 8.96], [5.345, 5.417, 4.269], [4.969, 8.778, 4.329], [5.956, 10.058, 9.401], [2.204, 10.825, 4.159], [8.164, 0.083, 7.358], [2.866, 6.839, 4.914], [10.703, 0.471, 7.617], [2.498, 6.713, 0.282], [6.754, 7.967, 7.987], [0.075, 5.807, 0.156], [6.205, 10.682, 5.579], [4.831, 3.778, 2.288], [4.422, 5.287, 7.819], [0.35, 5.15, 4.762], [9.195, 2.124, 1.071], [1.004, 6.208, 2.511], [9.473, 9.981, 9.098], [9.974, 4.528, 2.591], [0.767, 2.702, 8.203], [10.353, 8.448, 0.067], [10.254, 2.855, 6.29], [6.939, 5.43, 9.19], [7.594, 1.838, 5.536], [1.907, 5.023, 6.856], [5.314, 2.878, 4.78], [8.706, 6.647, 10.759], [5.31, 3.354, 9.639], [3.458, 2.871, 7.397], [6.098, 9.47, 1.087], [9.419, 8.914, 5.25], [2.325, 9.0, 9.864], [3.02, 4.015, 4.349], [5.794, 1.354, 7.344], [9.661, 6.787, 3.695], [2.246, 4.261, 1.049], [8.719, 0.566, 3.031], [0.773, 1.798, 3.36], [1.603, 9.017, 6.97], [3.352, 11.052, 7.914]], "Si": [[6.961, 0.678, 6.501], [4.554, 4.068, 3.846], [8.539, 0.693, 1.429], [6.138, 9.898, 4.12], [0.175, 1.833, 6.965], [9.31, 0.336, 8.477], [10.883, 9.691, 1.166], [10.806, 5.648, 3.361], [1.541, 2.93, 9.639], [5.175, 8.151, 0.77], [0.895, 0.61, 4.458], [7.944, 5.176, 10.402], [2.371, 8.375, 0.203], [1.45, 5.638, 1.006], [5.628, 11.052, 1.5], [5.547, 8.593, 8.814], [6.799, 3.284, 5.4], [3.069, 4.369, 7.807], [10.337, 6.95, 10.534], [8.975, 7.364, 5.099]]}}, "run_times": ["melt and quench on the learned potential PET-MAD-S 1.6 (with VASP's single points, to correct its pressure), 6 runs (100 to 103 atoms): 5,514 to 5,962 s each on 4 vCPUs (AMD EPYC).", "r²SCAN+rVV10 relaxation in VASP, 6 runs (100 to 103 atoms): 334 to 1,359 s each on 16 vCPUs (AMD EPYC, Intel Xeon).", "r²SCAN response to a field in VASP, 4 runs (100 to 103 atoms): 1,202 to 2,603 s each on 16 vCPUs (AMD EPYC, Intel Xeon).", "r²SCAN response to a field in VASP (again, by damped steps, as the Born charges had missed their sum rule), 2 runs (100 atoms): 2,965 to 3,405 s each on 16 vCPUs (AMD EPYC).", "r²SCAN+rVV10 force constants in VASP, 4 runs (100 to 103 atoms): 510 to 1,167 s each on 16 vCPUs (AMD EPYC).", "r²SCAN+rVV10 elastic constants in VASP, 6 runs (100 to 103 atoms): 1,259 to 1,653 s each on 16 vCPUs (AMD EPYC, Intel Xeon).", "HSE06 levels in VASP, 4 runs (100 to 103 atoms): 211 to 300 s each on 16 vCPUs (AMD EPYC, Intel Xeon).", "r²SCAN optical spectrum in VASP, 4 runs (100 to 103 atoms): 673 to 1,012 s each on 16 vCPUs (AMD EPYC, Intel Xeon)."]}